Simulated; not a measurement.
{"formula": "MgCd3Se4", "space_group": "P-43m", "property": "lattice thermal conductivity", "of": {"temperature_K": 300}, "method": {"name": "the phonons' Boltzmann equation with three-phonon, four-phonon and isotope scattering, and wave-like tunnelling between branches, on forces from r²SCAN+rVV10", "program": "The DFT code, phono3py 4.13 and FourPhonon 1.3, with our own scripts for the force constants", "known_error": "In our test of r²SCAN near 300 K on 44 crystals that are bonded in three dimensions, it lay typically 13% above single crystals' measured values and 50% above polycrystals', and one in ten was off by a factor of 2."}, "notes": ["Mg and Cd are ordered here on sites with like surroundings, over which a real sample may mix them at random. The conductivity is the ordered model's. Scattering by disorder is left out, so the disordered alloy's may be several times lower, above all where it mixes unlike masses.", "The conductivity is a mean over directions, for the perfect lattice as it is at 0 K, whether or not that survives to this temperature.", "The force constants were fitted to the forces in 78 randomly displaced supercells, with Born charges found by perturbation theory with r²SCAN.", "The strongest bonds set the cubic forces' share, which says little of a loosely held atom.", "The carriers' medians are weighted by the heat that each mode carries, and that of the free path needn't be the product of the other two. These medians follow whichever modes still carry the heat, so more scattering can raise them.", "Branches are counted from the lowest at each wavevector.", "The phonons' mesh has 1,331 wavevectors, and a listed mode's share of the heat is that of all its equivalent wavevectors together. The modes nearest Γ also stand for the longer waves that the mesh misses, so their shares, and those of the lowest frequencies, depend on the mesh. The four-phonon rates are sampled at random, so the lifetime and share of a mode that is scattered mostly that way can be far off.", "Tunnelling between branches is in the conductivity, and is left out of the shares of the heat and of the medians.", "The grains' walls are taken to scatter every phonon.", "Wavevectors q are in the reciprocal axes of the conventional cell.", "The remaining notes are on the crystal's structure and ground state.", "The gap in r²SCAN+rVV10 is typically 20 to 30% too narrow, by our tests."], "caution": "Some of these results are doubtful; see the notes after them.", "values": {"conductivity_W_per_m_K": 4.7, "isotopically_pure_conductivity_W_per_m_K": 4.8, "conductivity_in_100_nm_grains_W_per_m_K": 2.4, "frequency_below_which_heat_is_carried_in_100_nm_grains_cm-1": {"50%": 36, "90%": 83}, "percent_of_heat_by_the_lowest_three_branches_in_100_nm_grains": 60, "lattice_thermal_diffusivity_mm2_per_s": 3.3, "isochoric_heat_capacity_MJ_per_m3_K": 1.42, "heat_carriers": {"median_free_path_nm": 100, "median_speed_km_per_s": 1.8, "median_lifetime_ps": 62, "percent_of_heat_capacity_that_carries_half_the_heat": 0.76}, "frequency_below_which_heat_is_carried_cm-1": {"50%": 26, "90%": 62}, "percent_of_heat_by_frequency_cm-1": {"0 to 10": 16, "10 to 20": 19, "20 to 30": 24, "30 to 40": 15, "40 to 50": 7, "50 to 60": 7, "60 to 70": 4, "70 to 80": 2, "80 to 90": 1, "over 90": 4}, "percent_of_heat_by_branch": {"1": 30, "2": 29, "3": 19, "4": 1, "5": 1, "6": 5, "7 to 24": 14}, "modes_that_carry_the_most_heat": [{"branch": 1, "at": "q = (1/11, 0, 0)", "equivalent_wavevectors": 6, "frequency_cm-1": 10, "speed_km_per_s": 1.9, "lifetime_ps": 580, "percent_of_heat": 7.3}, {"branch": 2, "at": "q = (1/11, 0, 0)", "equivalent_wavevectors": 6, "frequency_cm-1": 10, "speed_km_per_s": 1.9, "lifetime_ps": 580, "percent_of_heat": 7.3}, {"branch": 3, "at": "q = (1/11, 1/11, 0)", "equivalent_wavevectors": 12, "frequency_cm-1": 27, "speed_km_per_s": 3.7, "lifetime_ps": 90, "percent_of_heat": 7.1}, {"branch": 3, "at": "q = (1/11, 0, 0)", "equivalent_wavevectors": 6, "frequency_cm-1": 18, "speed_km_per_s": 3.5, "lifetime_ps": 140, "percent_of_heat": 5.9}, {"branch": 1, "at": "q = (2/11, 1/11, 0)", "equivalent_wavevectors": 24, "frequency_cm-1": 17, "speed_km_per_s": 2.0, "lifetime_ps": 88, "percent_of_heat": 3.1}, {"branch": 2, "at": "q = (1/11, 1/11, 0)", "equivalent_wavevectors": 12, "frequency_cm-1": 17, "speed_km_per_s": 2.1, "lifetime_ps": 110, "percent_of_heat": 3.0}, {"branch": 2, "at": "q = (2/11, 1/11, 0)", "equivalent_wavevectors": 24, "frequency_cm-1": 24, "speed_km_per_s": 1.9, "lifetime_ps": 73, "percent_of_heat": 2.3}, {"branch": 2, "at": "q = (2/11, 2/11, 1/11)", "equivalent_wavevectors": 24, "frequency_cm-1": 26, "speed_km_per_s": 2.0, "lifetime_ps": 63, "percent_of_heat": 2.2}], "heat_capacity_weighted_anharmonic_linewidth_percent_of_frequency": 1.9, "cubic_forces_at_classical_thermal_displacements_percent_of_harmonic": 23, "four_phonon_percent_of_heat_carrying_phonons_scattering": 25, "tunnelling_percent_of_conductivity": 3}, "structure": {"cell": {"a": 6.057}, "sites": [["Mg", "1a", 0, 0, 0], ["Cd", "3c", 0, 0.5, 0.5], ["Se", "4e", 0.2446, 0.2446, 0.2446]], "relaxed_in": "r²SCAN+rVV10", "starting_structure": "a calculated one from the Open Quantum Materials Database"}, "ground_state": {"method": "r²SCAN+rVV10", "program": "dft", "energy_above_hull_meV_per_atom": 8, "magnetic_order": "none"}, "notes_on_the_results": {"notes": ["The conductivity would be 37% higher without four-phonon scattering, and 1% lower in the relaxation-time approximation.", "Our own correction for the longest sound waves, which phono3py's mesh samples poorly, gives 14% of the conductivity.", "Tunnelling isn't calculated again for the mean values without four-phonon scattering, with one isotope of each element and in grains, but is held at 0.16 W/(m K).", "By the fitted force constants, the lowest optical mode at Γ is 40 cm⁻¹, with 71% of its kinetic energy on Cd and 29% on Se; and the lowest mode of the waves that double the cell, at R, is 31 cm⁻¹, with 64% of its kinetic energy on Cd and 36% on Se. Under 40 cm⁻¹ the fit can be off by tens of cm⁻¹, and can hide a weak instability.", "A separate calculation of its harmonic spectrum, by frozen waves, found no imaginary mode at its own wavevectors."]}, "run_times": {"this_property": ["Drawing of randomly displaced supercells: 1 s on 4 vCPUs (AMD EPYC).", "r²SCAN+rVV10 single point, 66 runs: from 9 s (32 atoms, 2×2×2 k-mesh) to 31 s (40 atoms, 18 k-points) on 16 vCPUs, summing to 17 min.", "r²SCAN+rVV10 single point, 16 runs: from 18 s (24 atoms, 2×2×2 k-mesh) to 62 s (32 atoms, 6 k-points) on 4 vCPUs (AMD EPYC), summing to 9.2 min.", "r²SCAN DFPT permittivity and Born charges with their ground state (8 atoms, 5×5×5 k-mesh, further k-points of its own for the field's response): 21 s on 16 vCPUs (AMD EPYC).", "phono3py and FourPhonon, phonon Boltzmann transport with three-phonon scattering and randomly sampled four-phonon processes, after a fit of force constants to given forces (8 atoms, 1,331 three-phonon q-points): 71 s on 16 vCPUs (AMD EPYC).", "Together these used 5.5 vCPU-hours."]}}